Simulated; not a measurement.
{"formula": "K2TlNpCl6", "space_group": "P2_1/c", "property": "magnetic ground state among collinear orders", "method": {"name": "r²SCAN+rVV10", "program": "dft", "known_error": "On compounds of Ce, Yb and the actinides in our tests, it told rightly whether a magnet has a net moment or is an antiferromagnet in 29 of 41, and gave moments to 30 of 43 that have no magnetic order."}, "notes": ["The moments are spins alone, and a site's is that within a sphere whose radius is about 0.4 of its atom's shortest bond.", "The values with spin–orbit coupling rest on a further run, with no atom moved and the spins started along c. All the others leave it out. A small change in an actinide's spin doesn't show that the coupling matters little.", "A partly filled 5f shell has several states in r²SCAN, and a calculation can end in one that is up to 0.1 eV per atom above the lowest, with another gap and another ranking of the magnetic orders.", "The moments on neptunium are the spins alone, without the orbital moment, which opposes the spin and is usually as large or larger. The real moments on neptunium, and their order, may be quite different, or they may vanish.", "r²SCAN puts the filled 5f levels of neptunium too high and the empty ones too low, so the real gap may be much wider than r²SCAN's, as it was by 1.5 to 2 eV in our tests of three dioxides.", "With spin–orbit coupling a gap in r²SCAN+rVV10 is usually too narrow, so it needn't be nearer the real one than the gap without."], "caution": "Some of these results are doubtful; see the notes after them.", "structure": {"cell": {"a": 7.325, "b": 8.153, "c": 12.361, "beta": 121.83}, "sites": [["K", "4e", 0.2028, 0.0893, 0.7417], ["Tl", "2a", 0, 0, 0], ["Np", "2d", 0.5, 0, 0.5], ["Cl", "4e", 0.1359, 0.1695, 0.4394], ["Cl", "4e", 0.2625, 0.7158, 0.4159], ["Cl", "4e", 0.4202, 0.0761, 0.2631]], "relaxed_in": "r²SCAN+rVV10", "starting_structure": "a calculated one from the Alexandria database"}, "values": {"magnetic_order": "ferromagnetic", "kind_of_order_is_decided_in_this_method": false, "net_moment_μB_per_formula_unit": 4.0, "magnetisation_T": 0.15, "site_moments_μB": {"Np": 3.68}, "with_spin_orbit": {"sizes_of_spin_moments_μB": {"Np": 3.55}, "net_spin_moment_μB_per_formula_unit": 3.88}, "without_it_on_the_same_k_points": {"sizes_of_spin_moments_μB": {"Np": 3.68}, "net_spin_moment_μB_per_formula_unit": 4.0}, "list_of_orders": [{"order": "spins opposed in none of the Np–Np pairs at 7.33 Å and half at 7.40 Å", "energy_meV_per_magnetic_atom": -0.5}, {"order": "spins opposed in all of the Np–Np pairs at 7.33 Å and none at 7.40 Å", "energy_meV_per_magnetic_atom": -0.4}, {"order": "spins opposed in all of the Np–Np pairs at 7.33 Å and all at 7.40 Å", "energy_meV_per_magnetic_atom": -0.3}, {"order": "parallel spins", "energy_meV_per_magnetic_atom": 0}]}, "ground_state": {"method": "r²SCAN+rVV10", "program": "dft", "energy_above_hull_meV_per_atom": 60}, "notes_on_the_results": {"notes": ["By their coarse meshes of k-points, the list's energies can be several meV off.", "The magnetic order is undecided, since the lowest states are too close to rank with confidence. One of them has opposed spins and no net moment, and the values are for another. The spins lie 7.3 Å or more apart and hardly couple, so they would be paramagnetic at all but the lowest temperatures.", "This is the lowest state found from 11 collinear starts. The list's distances and energies, per Np, are from rougher runs with fewer k-points, on the structure relaxed from parallel spins. With the full k-points, and relaxed only where that promised a gain, the best other state lies 0.1 meV per Np higher. The list leaves out further states, from +0.1 up."]}}